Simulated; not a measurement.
{"formula": "Ti3Mo3B4", "space_group": "Amm2", "property": "plasma frequency and Fermi velocity", "method": {"name": "r²SCAN", "program": "The DFT code and BoltzTraP2 26.3.1", "known_error": "In our tests on 28 metals, its plasma frequencies missed the measured ones by 13% in the median and were mostly too high, most of all in the magnets Fe and FeSn, at 1.7 and 2.6 times the measured."}, "notes": ["BoltzTraP2 interpolated the bands from 300 irreducible k-points. The sums over the Fermi surface are at 300 K, without spin–orbit coupling. The plasma frequency is Drude's, unscreened. All electrons are taken to have one mean free path λ, which isn't calculated. Correlations that make electrons heavier are left out."], "values": {"plasma_frequency_eV": 3.81, "rms_fermi_velocity_1e5_m_per_s": 4.28, "resistivity_times_mean_free_path_1e-16_ohm_m2": 15.0, "lowest_plasma_frequency_eV": 3.0, "highest_plasma_frequency_eV": 5.04, "resistivity_times_mean_free_path_along_best_axis_1e-16_ohm_m2": 8.76, "resistivity_times_mean_free_path_along_worst_axis_1e-16_ohm_m2": 23.3}, "structure": {"cell": {"a": 3.154, "b": 8.426, "c": 8.498}, "sites": [["Ti", "2a", 0, 0, 0], ["Ti", "4e", 0.5, 0.2498, 0.076], ["Mo", "2a", 0, 0, 0.6462], ["Mo", "4d", 0, 0.1767, 0.3261], ["B", "2b", 0.5, 0, 0.2169], ["B", "2b", 0.5, 0, 0.4339], ["B", "4e", 0.5, 0.1083, 0.8248]], "relaxed_in": "r²SCAN", "starting_structure": "a calculated one from the Materials Project"}, "ground_state": {"method": "r²SCAN", "program": "dft", "energy_above_hull_meV_per_atom": 17, "magnetic_order": "none"}, "notes_on_the_results": {"notes": ["The plasma frequency is 5.04 eV along a, 3.01 along c and 3.00 along b, with a root mean square of 3.81. On their own k-mesh, these sums have 0.34 states per eV and atom at the Fermi level.", "The resistivity times λ is 8.76 × 10⁻¹⁶ Ω m² along a, 23.3 along b and 23.3 along c, with a harmonic mean of 15.0."]}, "run_times": {"this_property": ["r²SCAN single point with band energies (10 atoms, 400 k-points, bands at 118 k-points): 24 s on 4 vCPUs (AMD EPYC).", "r²SCAN single point with band energies, 2 runs (10 atoms, 400 k-points): 13 s (bands at 320 k-points) and 14 s (bands at 300 k-points) on 16 vCPUs (AMD EPYC).", "BoltzTraP2, band interpolation and Boltzmann transport, 2 runs (10 atoms, 6 bands): 4 s (118 irreducible k-points) and 5 s (300 irreducible k-points) on 4 vCPUs (AMD EPYC).", "Together these used 9.4 vCPU-minutes."]}}